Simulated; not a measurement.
{"formula": "Ba2MnReO6", "space_group": "Fm-3m", "property": "magnetic ordering temperature, exchange couplings and magnons", "method": {"name": "r²SCAN linear response, with a classical Monte Carlo", "program": "The DFT code and UppASD 6.0.2"}, "notes": ["The spins are turned slightly, with all the electrons free to relax, and the energy is mapped on E = −Σ J e·e over pairs of unit vectors, so a positive J favours parallel spins.", "The response leaves out the U with which the crystal was relaxed.", "The Curie–Weiss temperature is much rougher than an ordering temperature, and can have the wrong sign where couplings compete.", "A coupling's neighbours are the number of such pairs that an atom of its first site has, on average.", "The values leave out spin–orbit coupling.", "The remaining notes are on the crystal's structure and ground state.", "The magnetic orders were compared without spin–orbit coupling, which is strong on Re, and can change which is lowest.", "r²SCAN+U can choose the wrong magnetic order, or give one to a crystal that really has none."], "caution": "Some of these results are doubtful; see the notes after them.", "values": {"curie_temperature_K": 249, "mean_field_temperature_K": 294, "curie_weiss_temperature_K": 294, "model_keeps_the_order": true, "magnon_bandwidth_meV": 47, "spin_wave_stiffness_meV_Å2": 277, "exchange_stiffness_pJ_per_m": 3.2, "mean_spins_with_what_they_induce_μB": {"Mn": 4.0}, "chief_couplings": [{"pair": "Mn–Mn", "distance_Å": 5.79, "neighbours": 12, "J_meV": 5.18}, {"pair": "Mn–Mn", "distance_Å": 8.18, "neighbours": 6, "J_meV": 1.61}, {"pair": "Mn–Mn", "distance_Å": 10.02, "neighbours": 24, "J_meV": 0.1}]}, "measured": ["The measured magnetic order is ferrimagnetic, at low temperature (quoted by Park et al., Journal of Magnetics, 2007).", "The measured Curie temperature is 110 K (quoted by Bocarsly et al., Chemistry of Materials, 2017).", "A real order can be non-collinear, or repeat over a longer distance than any of the few arrangements that are calculated.", "Measured: Curie temperature 105 K (B-site ordered perovskite)."], "structure": {"cell": {"a": 8.183}, "sites": [["Ba", "8c", 0.25, 0.25, 0.25], ["Mn", "4a", 0, 0, 0], ["Re", "4b", 0.5, 0.5, 0.5], ["O", "24e", 0.2652, 0, 0]], "relaxed_in": "r²SCAN+U (U = 1.7 eV on Mn)", "starting_structure": "a calculated one from the Materials Project"}, "ground_state": {"method": "r²SCAN+U", "program": "dft", "energy_above_hull_meV_per_atom": 0, "magnetic_order": "ferrimagnetic"}, "notes_on_the_results": {"notes": ["An oxide or a halide without a gap is often a false metal, whose couplings can be far from the real crystal's.", "In this calculation it is a metal. The moment on Re (0.56 μB) counts as induced, and not as a spin. Induced moments are by Hirshfeld's partitioning.", "All of one atom's couplings add up to: Mn +76.1 meV. The model fades them out between 12 and 24 Å, and each sum is of the faded ones, though the chief couplings are given whole.", "In the model this order is stable against every small turn, so no spiral, canting or other order lies lower.", "The magnons are from linear spin-wave theory without anisotropy. The higher magnons would be broadened by the electrons' spin flips.", "The response is on a k-mesh of 729 points, with a smearing of 0.1 eV.", "A metal's distant couplings converge slowly. In our test on 142 metals of up to 16 atoms, by the force theorem, a k-mesh 1.5 times as fine, with the couplings faded out by 36 Å, changed the mean-field temperature by a median 1%. It changed those stiffnesses and magnon speeds that we would give as values by a median 3%, and one in ten by over 14%, and it reversed the order's stability against small turns in 9 of the metals.", "The remaining notes are on the crystal's structure and ground state.", "The crystal comes out as a metal with its U, which suits insulators: a U favours moments, and an order of charges or orbitals that would open a gap can be missed."]}, "run_times": {"this_property": ["r²SCAN single point (10 atoms, 5×5×5 k-mesh, spin-polarised, light settings): 9 s on 4 vCPUs (AMD EPYC).", "r²SCAN single point with exchange couplings (10 atoms, 9×9×9 k-mesh, spin-polarised): 9.0 min on 4 vCPUs (Intel Xeon).", "UppASD, classical Heisenberg Monte Carlo temperature scan with the model's ground state and spin waves (1 spin and 214 couplings per cell, supercells of some thousands of spins): 4.3 min on 2 vCPUs (AMD EPYC).", "Together these used 45 vCPU-minutes."]}}